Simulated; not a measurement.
{"formula": "CaRh4In8", "space_group": "I4/mmm", "property": "electric field gradients and quadrupole couplings", "method": {"name": "r²SCAN", "program": "dft", "known_error": "In our tests on 74 crystals, 83 quadrupole couplings of various elements lay typically 10% from the measured ones, and within 25% four times in five, though small ones can be far off."}, "notes": ["The gradients are for atoms at rest. Vzz is the tensor's principal value of largest size. A coupling is the size of eQVzz/h, for the isotope's tabulated quadrupole moment Q (Stone, IAEA, INDC(NDS)-0833, 2021). A site's number counts its element's sites in the structure's order.", "Spin–orbit coupling is left out, which can move the gradients at and beside In. In our tests it moved some heavy elements' by next to nothing, and Bi's in Bi₂Se₃ by over half."], "caution": "Some of these results are doubtful; see the notes after them.", "values": {"sites": {"Ca": {"Vzz_1e21_V_per_m2": 1.9, "asymmetry": 0.0, "isotope": "43Ca", "quadrupole_coupling_size_MHz": 1.87, "highest_NQR_line_MHz": 0.401}, "Rh": {"Vzz_1e21_V_per_m2": -2.32, "asymmetry": 0.12}, "In1": {"Vzz_1e21_V_per_m2": -11.1, "asymmetry": 0.54, "Vzz_axis": "at right angles to c", "isotope": "115In", "quadrupole_coupling_size_MHz": 206, "highest_NQR_line_MHz": 33.6}, "In2": {"Vzz_1e21_V_per_m2": 13.3, "asymmetry": 0.92, "Vzz_axis": "at right angles to c", "isotope": "115In", "quadrupole_coupling_size_MHz": 248, "highest_NQR_line_MHz": 38.3}}}, "structure": {"cell": {"a": 9.379, "c": 5.836}, "sites": [["Ca", "2a", 0, 0, 0], ["Rh", "8f", 0.25, 0.25, 0.25], ["In", "8i", 0.3323, 0, 0], ["In", "8j", 0.2758, 0.5, 0]], "relaxed_in": "r²SCAN", "starting_structure": "a calculated one from the Alexandria database"}, "ground_state": {"method": "r²SCAN", "program": "dft", "energy_above_hull_meV_per_atom": 57, "magnetic_order": "none"}, "notes_on_the_results": {"notes": ["By Löwdin's projections, In1's p orbital along the axis of Vzz holds 0.76 electrons, and the two across it 0.65 each on average; In2's p orbital along the axis of Vzz holds 0.64 electrons, and the two across it 0.76 each on average. These counts move charge from anions to cations, so they compare only between sites with like neighbours, and to about 0.03 electron. In our tests an imbalance of under 0.2 electron followed the gradient poorly.", "At Ca and Rh, a coarser mesh of k-points may change the gradient by up to a quarter, or by 0.04 × 10²¹ V/m² where it is small.", "Where the asymmetry is near 1, Vzz's sign and axis say little."]}, "run_times": {"this_property": ["r²SCAN single point with electric field gradients (13 atoms, 768 k-points): 18 s on 16 vCPUs (Intel Xeon).", "r²SCAN single point with electric field gradients (13 atoms, 360 k-points): 37 s on 4 vCPUs (Intel Xeon).", "r²SCAN single point (13 atoms, 360 k-points): 61 s on 4 vCPUs (Intel Xeon).", "Together these used 11 vCPU-minutes."]}}